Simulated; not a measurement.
{"formula": "Cs2RbSb2Cl9", "space_group": "P-3m1", "property": "band gap under pressure", "method": {"name": "r²SCAN+rVV10, from cells of slightly less and more volume with the shape and atoms relaxed, at 0 K", "program": "dft", "known_error": "In our tests of r²SCAN on nine mostly stiff crystals without moments, the gap's dE/d ln V was on average 1.0 eV from the measured one and its dE/dP 7 meV per GPa, though a soft crystal's error per GPa can be many times that."}, "notes": ["The slopes leave out spin–orbit coupling, which can change them.", "The remaining notes are on the crystal's structure and ground state.", "The gap of a halide in r²SCAN+rVV10 is typically 25 to 35% too narrow, by our tests.", "With spin–orbit coupling a gap in r²SCAN+rVV10 is usually too narrow, so it needn't be nearer the real one than the gap without."], "values": {"gap_slope_with_pressure_meV_per_GPa": -84.7, "gap_slope_with_log_volume_eV": 1.34, "least_direct_gap_slope_with_log_volume_eV": 2.05, "hydrostatic_bulk_modulus_GPa": 15.8}, "structure": {"cell": {"a": 7.441, "c": 9.245}, "sites": [["Cs", "2d", "1/3", "2/3", 0.3326], ["Rb", "1a", 0, 0, 0], ["Sb", "2d", "1/3", "2/3", 0.8096], ["Cl", "3e", 0.5, 0, 0], ["Cl", "6i", 0.1694, 0.8306, 0.6629]], "relaxed_in": "r²SCAN+rVV10", "starting_structure": "a calculated one, made by putting other elements into a structure from the Materials Project or the Crystallography Open Database and relaxing it with the learned potential PET-OMat"}, "ground_state": {"method": "r²SCAN+rVV10", "program": "dft", "energy_above_hull_meV_per_atom": 6, "band_gap_eV": 2.45, "band_gap_with_spin_orbit_eV": 2.19, "magnetic_order": "none"}, "notes_on_the_results": {"notes": ["With 2% less and more volume (steps of 0.02 in ln V), and the shape and atoms relaxed, the pressure changes by +0.33 and −0.30 GPa, which is a bulk modulus of 15.8 GPa. Each 1% of volume changes a by 0.37% and c by 0.25%.", "The r²SCAN+rVV10 gap changes by −26 meV when squeezed and by +28 meV when stretched, so dE/d ln V is 1.34 eV and dE/dP is −84.7 meV per GPa.", "The least direct gap changes by −41 meV when squeezed and by +41 meV when stretched, so its dE/d ln V is 2.05 eV and its dE/dP is −130.0 meV per GPa."]}, "run_times": {"this_property": ["r²SCAN+rVV10 relaxation in a fixed cell, 5 runs (14 atoms, 100 k-points): from 9 s (1 step) to 27 s (5 steps) on 16 vCPUs (Intel Xeon), summing to 85 s.", "r²SCAN+rVV10 single point with band energies, 3 runs (14 atoms, 18 k-points, bands at 21 k-points): 12 to 42 s each on 4 vCPUs (Intel Xeon), summing to 90 s.", "Together these used 29 vCPU-minutes."]}}